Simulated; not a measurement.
{"formula": "SrSO4", "space_group": "Pnma", "property": "infrared spectrum", "method": {"name": "r²SCAN, from the harmonic vibrations at Γ and the Born charges", "program": "dft", "known_error": "In our tests of r²SCAN on 200 measured infrared and Raman lines of 41 crystals, half of the frequencies were within 1.6% and nine in ten within 7%, soft ones worst, but no intensity was compared with a measurement."}, "notes": ["By symmetry, the optical modes are 11Ag + 7B1g + 11B2g + 7B3g, seen in Raman spectra alone; 10B1u + 6B2u + 10B3u, seen in infrared spectra alone; and 7Au, seen in neither.", "The lines are at their harmonic, transverse frequencies, and a negative one is imaginary. Stability away from Γ wasn't calculated. Intensities are areas, averaged over directions and for a mole of the formula as it's written. A relative one has the largest as 100, and is null where symmetry forbids the line. Brackets give the direction of the field that is absorbed. Only the main shares of the kinetic energy are given. A line with no motion named may still stretch bonds.", "The remaining notes are on the crystal's structure and ground state.", "The gap in r²SCAN is typically 20 to 30% too narrow, by our tests."], "caution": "Some of these results are doubtful; see the notes after them.", "structure": {"cell": {"a": 8.361, "b": 5.353, "c": 6.883}, "sites": [["Sr", "4c", 0.1838, 0.25, 0.1572], ["S", "4c", 0.0629, 0.25, 0.6842], ["O", "4c", 0.1952, 0.25, 0.542], ["O", "4c", 0.4057, 0.25, 0.9095], ["O", "8d", 0.0781, 0.0249, 0.8104]], "relaxed_in": "r²SCAN", "starting_structure": "a measured one from the Crystallography Open Database"}, "values": {"infrared_active_lines": 26, "strongest_line_cm-1": 1062, "its_intensity_km_per_mol": 831, "total_intensity_km_per_mol": 3255, "highest_polar_longitudinal_frequency_cm-1": 1263, "lines": [{"frequency_cm-1": -11, "symmetry": "B3g", "relative_intensity": null, "raman_active": true, "kinetic_energy": "Sr 62%, O 38%"}, {"frequency_cm-1": 42, "symmetry": "B2u (∥ b)", "relative_intensity": 10, "raman_active": false, "kinetic_energy": "O 65%, Sr 29%"}, {"frequency_cm-1": 53, "symmetry": "B1g", "relative_intensity": null, "raman_active": true, "kinetic_energy": "Sr 72%, O 24%"}, {"frequency_cm-1": 66, "symmetry": "Au", "relative_intensity": null, "raman_active": false, "kinetic_energy": "Sr 89%"}, {"frequency_cm-1": 79, "symmetry": "Au", "relative_intensity": null, "raman_active": false, "kinetic_energy": "O 81%, S 18%", "motion": "shifts SO₄ groups"}, {"frequency_cm-1": 87, "symmetry": "Ag", "relative_intensity": null, "raman_active": true, "kinetic_energy": "Sr 89%"}, {"frequency_cm-1": 98, "symmetry": "B3u (∥ a)", "relative_intensity": 2, "raman_active": false, "kinetic_energy": "O 57%, Sr 42%"}, {"frequency_cm-1": 98, "symmetry": "Ag", "relative_intensity": null, "raman_active": true, "kinetic_energy": "O 73%"}, {"frequency_cm-1": 104, "symmetry": "B2g", "relative_intensity": null, "raman_active": true, "kinetic_energy": "Sr 80%"}, {"frequency_cm-1": 120, "symmetry": "B1u (∥ c)", "relative_intensity": 10, "raman_active": false, "kinetic_energy": "O 50%, Sr 38%"}, {"frequency_cm-1": 121, "symmetry": "B1g", "relative_intensity": null, "raman_active": true, "kinetic_energy": "O 94%", "motion": "turns SO₄ groups"}, {"frequency_cm-1": 125, "symmetry": "Ag", "relative_intensity": null, "raman_active": true, "kinetic_energy": "Sr 85%"}, {"frequency_cm-1": 126, "symmetry": "B3u (∥ a)", "relative_intensity": 3, "raman_active": false, "kinetic_energy": "Sr 57%, O 30%"}, {"frequency_cm-1": 128, "symmetry": "B3g", "relative_intensity": null, "raman_active": true, "kinetic_energy": "O 64%, Sr 36%", "motion": "turns SO₄ groups"}, {"frequency_cm-1": 139, "symmetry": "B1u (∥ c)", "relative_intensity": 0, "raman_active": false, "kinetic_energy": "Sr 84%"}, {"frequency_cm-1": 140, "symmetry": "Au", "relative_intensity": null, "raman_active": false, "kinetic_energy": "O 89%", "motion": "turns SO₄ groups"}, {"frequency_cm-1": 145, "symmetry": "B3g", "relative_intensity": null, "raman_active": true, "kinetic_energy": "O 77%, S 21%", "motion": "shifts SO₄ groups"}, {"frequency_cm-1": 147, "symmetry": "B3u (∥ a)", "relative_intensity": 2, "raman_active": false, "kinetic_energy": "O 62%, S 25%", "motion": "shifts SO₄ groups"}, {"frequency_cm-1": 150, "symmetry": "B2u (∥ b)", "relative_intensity": 9, "raman_active": false, "kinetic_energy": "O 72%, Sr 23%", "motion": "turns SO₄ groups"}, {"frequency_cm-1": 154, "symmetry": "B2g", "relative_intensity": null, "raman_active": true, "kinetic_energy": "O 83%", "motion": "turns SO₄ groups"}, {"frequency_cm-1": 155, "symmetry": "B1g", "relative_intensity": null, "raman_active": true, "kinetic_energy": "O 61%, Sr 20%, S 18%", "motion": "shifts SO₄ groups"}, {"frequency_cm-1": 173, "symmetry": "Ag", "relative_intensity": null, "raman_active": true, "kinetic_energy": "O 69%, S 31%", "motion": "shifts SO₄ groups"}, {"frequency_cm-1": 176, "symmetry": "B1u (∥ c)", "relative_intensity": 9, "raman_active": false, "kinetic_energy": "O 57%, Sr 29%"}, {"frequency_cm-1": 176, "symmetry": "B2g", "relative_intensity": null, "raman_active": true, "kinetic_energy": "Sr 43%, O 41%, S 16%"}, {"frequency_cm-1": 182, "symmetry": "B3g", "relative_intensity": null, "raman_active": true, "kinetic_energy": "O 87%", "motion": "turns SO₄ groups"}, {"frequency_cm-1": 183, "symmetry": "Au", "relative_intensity": null, "raman_active": false, "kinetic_energy": "O 88%", "motion": "turns SO₄ groups"}, {"frequency_cm-1": 186, "symmetry": "B2g", "relative_intensity": null, "raman_active": true, "kinetic_energy": "Sr 59%, O 32%"}, {"frequency_cm-1": 195, "symmetry": "B2g", "relative_intensity": null, "raman_active": true, "kinetic_energy": "O 64%, S 22%", "motion": "shifts SO₄ groups"}, {"frequency_cm-1": 195, "symmetry": "B3u (∥ a)", "relative_intensity": 14, "raman_active": false, "kinetic_energy": "O 52%, Sr 40%"}, {"frequency_cm-1": 198, "symmetry": "Ag", "relative_intensity": null, "raman_active": true, "kinetic_energy": "O 68%, S 20%", "motion": "shifts SO₄ groups"}, {"frequency_cm-1": 201, "symmetry": "B1g", "relative_intensity": null, "raman_active": true, "kinetic_energy": "O 88%", "motion": "turns SO₄ groups"}, {"frequency_cm-1": 215, "symmetry": "B2u (∥ b)", "relative_intensity": 0, "raman_active": false, "kinetic_energy": "O 99%", "motion": "turns SO₄ groups"}, {"frequency_cm-1": 216, "symmetry": "B1u (∥ c)", "relative_intensity": 0, "raman_active": false, "kinetic_energy": "O 76%, S 23%", "motion": "shifts SO₄ groups"}, {"frequency_cm-1": 442, "symmetry": "B2g", "relative_intensity": null, "raman_active": true, "kinetic_energy": "O 99%", "motion": "bends SO₄ groups"}, {"frequency_cm-1": 444, "symmetry": "Ag", "relative_intensity": null, "raman_active": true, "kinetic_energy": "O 100%", "motion": "bends SO₄ groups"}, {"frequency_cm-1": 451, "symmetry": "B1u (∥ c)", "relative_intensity": 0, "raman_active": false, "kinetic_energy": "O 100%", "motion": "bends SO₄ groups"}, {"frequency_cm-1": 451, "symmetry": "B1g", "relative_intensity": null, "raman_active": true, "kinetic_energy": "O 100%", "motion": "bends SO₄ groups"}, {"frequency_cm-1": 455, "symmetry": "B3g", "relative_intensity": null, "raman_active": true, "kinetic_energy": "O 100%", "motion": "bends SO₄ groups"}, {"frequency_cm-1": 460, "symmetry": "B2u (∥ b)", "relative_intensity": 0, "raman_active": false, "kinetic_energy": "O 100%", "motion": "bends SO₄ groups"}, {"frequency_cm-1": 469, "symmetry": "B3u (∥ a)", "relative_intensity": 0, "raman_active": false, "kinetic_energy": "O 100%", "motion": "bends SO₄ groups"}, {"frequency_cm-1": 472, "symmetry": "Au", "relative_intensity": null, "raman_active": false, "kinetic_energy": "O 100%", "motion": "bends SO₄ groups"}, {"frequency_cm-1": 590, "symmetry": "Au", "relative_intensity": null, "raman_active": false, "kinetic_energy": "O 75%, S 25%", "motion": "bends SO₄ groups"}, {"frequency_cm-1": 594, "symmetry": "B2u (∥ b)", "relative_intensity": 12, "raman_active": false, "kinetic_energy": "O 75%, S 25%", "motion": "bends SO₄ groups"}, {"frequency_cm-1": 601, "symmetry": "B1u (∥ c)", "relative_intensity": 11, "raman_active": false, "kinetic_energy": "O 76%, S 23%", "motion": "bends SO₄ groups"}, {"frequency_cm-1": 605, "symmetry": "B3u (∥ a)", "relative_intensity": 0, "raman_active": false, "kinetic_energy": "O 75%, S 24%", "motion": "bends SO₄ groups"}, {"frequency_cm-1": 609, "symmetry": "Ag", "relative_intensity": null, "raman_active": true, "kinetic_energy": "O 79%, S 21%", "motion": "bends SO₄ groups"}, {"frequency_cm-1": 612, "symmetry": "B3g", "relative_intensity": null, "raman_active": true, "kinetic_energy": "O 78%, S 22%", "motion": "bends SO₄ groups"}, {"frequency_cm-1": 614, "symmetry": "B1g", "relative_intensity": null, "raman_active": true, "kinetic_energy": "O 78%, S 21%", "motion": "bends SO₄ groups"}, {"frequency_cm-1": 619, "symmetry": "B2g", "relative_intensity": null, "raman_active": true, "kinetic_energy": "O 80%, S 19%", "motion": "bends SO₄ groups"}, {"frequency_cm-1": 629, "symmetry": "B3u (∥ a)", "relative_intensity": 15, "raman_active": false, "kinetic_energy": "O 75%, S 25%", "motion": "bends SO₄ groups"}, {"frequency_cm-1": 632, "symmetry": "Ag", "relative_intensity": null, "raman_active": true, "kinetic_energy": "O 76%, S 24%", "motion": "bends SO₄ groups"}, {"frequency_cm-1": 649, "symmetry": "B1u (∥ c)", "relative_intensity": 0, "raman_active": false, "kinetic_energy": "O 83%, S 17%", "motion": "bends SO₄ groups"}, {"frequency_cm-1": 649, "symmetry": "B2g", "relative_intensity": null, "raman_active": true, "kinetic_energy": "O 80%, S 20%", "motion": "bends SO₄ groups"}, {"frequency_cm-1": 986, "symmetry": "B3u (∥ a)", "relative_intensity": 0, "raman_active": false, "kinetic_energy": "O 98%", "motion": "stretches S–O symmetrically"}, {"frequency_cm-1": 990, "symmetry": "B1u (∥ c)", "relative_intensity": 3, "raman_active": false, "kinetic_energy": "O 97%", "motion": "stretches S–O symmetrically"}, {"frequency_cm-1": 991, "symmetry": "B2g", "relative_intensity": null, "raman_active": true, "kinetic_energy": "O 99%", "motion": "stretches S–O symmetrically"}, {"frequency_cm-1": 996, "symmetry": "Ag", "relative_intensity": null, "raman_active": true, "kinetic_energy": "O 99%", "motion": "stretches S–O symmetrically"}, {"frequency_cm-1": 1062, "symmetry": "B2u (∥ b)", "relative_intensity": 100, "raman_active": false, "kinetic_energy": "O 55%, S 45%", "motion": "stretches S–O antisymmetrically"}, {"frequency_cm-1": 1063, "symmetry": "Au", "relative_intensity": null, "raman_active": false, "kinetic_energy": "O 56%, S 44%", "motion": "stretches S–O antisymmetrically"}, {"frequency_cm-1": 1087, "symmetry": "B1g", "relative_intensity": null, "raman_active": true, "kinetic_energy": "O 55%, S 45%", "motion": "stretches S–O antisymmetrically"}, {"frequency_cm-1": 1089, "symmetry": "B3g", "relative_intensity": null, "raman_active": true, "kinetic_energy": "O 55%, S 45%", "motion": "stretches S–O antisymmetrically"}, {"frequency_cm-1": 1107, "symmetry": "B1u (∥ c)", "relative_intensity": 91, "raman_active": false, "kinetic_energy": "O 57%, S 43%", "motion": "stretches S–O antisymmetrically"}, {"frequency_cm-1": 1108, "symmetry": "Ag", "relative_intensity": null, "raman_active": true, "kinetic_energy": "O 56%, S 44%", "motion": "stretches S–O antisymmetrically"}, {"frequency_cm-1": 1129, "symmetry": "B3u (∥ a)", "relative_intensity": 0, "raman_active": false, "kinetic_energy": "O 58%, S 42%", "motion": "stretches S–O antisymmetrically"}, {"frequency_cm-1": 1156, "symmetry": "B2g", "relative_intensity": null, "raman_active": true, "kinetic_energy": "O 55%, S 45%", "motion": "stretches S–O antisymmetrically"}, {"frequency_cm-1": 1160, "symmetry": "Ag", "relative_intensity": null, "raman_active": true, "kinetic_energy": "O 58%, S 42%", "motion": "stretches S–O antisymmetrically"}, {"frequency_cm-1": 1179, "symmetry": "B3u (∥ a)", "relative_intensity": 95, "raman_active": false, "kinetic_energy": "O 58%, S 42%", "motion": "stretches S–O antisymmetrically"}, {"frequency_cm-1": 1190, "symmetry": "B2g", "relative_intensity": null, "raman_active": true, "kinetic_energy": "O 56%, S 44%", "motion": "stretches S–O antisymmetrically"}, {"frequency_cm-1": 1244, "symmetry": "B1u (∥ c)", "relative_intensity": 3, "raman_active": false, "kinetic_energy": "O 56%, S 44%", "motion": "stretches S–O antisymmetrically"}]}, "ground_state": {"method": "r²SCAN", "program": "dft", "energy_above_hull_meV_per_atom": 0, "magnetic_order": "none"}, "notes_on_the_results": {"notes": ["The second strongest line, at 1179 cm⁻¹, is 95% as strong as the strongest, so a small error could make them change places.", "The Born charges, as means over directions and each element's atoms, are 2.62 for Sr, 3.48 for S and −1.53 for O.", "The polar mode at 42 cm⁻¹ is so soft that a small error in the forces would move it far.", "The lowest vibration at Γ, at 11i cm⁻¹, is too near zero to tell whether the crystal would distort."]}, "run_times": {"this_property": ["r²SCAN DFPT Γ-point phonons, permittivity and Born charges with their ground state (24 atoms, 36 k-points, further k-points of its own for the field's response): 47 s on 16 vCPUs (AMD EPYC)."]}}